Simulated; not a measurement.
{"formula": "CsK2In3Br6", "space_group": "C2/m", "property": "electric field gradients and quadrupole couplings", "method": {"name": "r²SCAN+rVV10", "program": "dft", "known_error": "In our tests on 74 crystals, 83 quadrupole couplings of various elements lay typically 10% from the measured ones, and within 25% four times in five, though small ones can be far off."}, "notes": ["The gradients are for atoms at rest. Vzz is the tensor's principal value of largest size. A coupling is the size of eQVzz/h, for the isotope's tabulated quadrupole moment Q (Stone, IAEA, INDC(NDS)-0833, 2021). A site's number counts its element's sites in the structure's order.", "Spin–orbit coupling is left out, which can move the gradients at and beside In. In our tests it moved some heavy elements' by next to nothing, and Bi's in Bi₂Se₃ by over half.", "The remaining notes are on the crystal's structure and ground state.", "The gap of a halide in r²SCAN+rVV10 is typically 25 to 35% too narrow, by our tests."], "caution": "The crystal's structure or ground state is in some doubt; see the notes after the results.", "structure": {"cell": {"a": 18.51, "b": 5.239, "c": 8.485, "beta": 78.61}, "sites": [["Cs", "2a", 0, 0, 0], ["K", "4i", 0.345, 0, 0.572], ["In", "2c", 0, 0, 0.5], ["In", "4i", 0.3348, 0, 0.0901], ["Br", "4i", 0.1676, 0, 0.6693], ["Br", "4i", 0.174, 0, 0.1742], ["Br", "4i", 0.498, 0, 0.7238]], "relaxed_in": "r²SCAN+rVV10", "starting_structure": "a calculated one from the Alexandria database"}, "values": {"sites": {"Cs": {"Vzz_1e21_V_per_m2": 4.98, "asymmetry": 0.13, "isotope": "133Cs", "quadrupole_coupling_size_MHz": 0.413, "highest_NQR_line_MHz": 0.088}, "K": {"Vzz_1e21_V_per_m2": -0.53, "asymmetry": 0.59, "isotope": "39K", "quadrupole_coupling_size_MHz": 0.774, "highest_NQR_line_MHz": 0.409}, "In1": {"Vzz_1e21_V_per_m2": 6.65, "asymmetry": 0.71, "isotope": "115In", "quadrupole_coupling_size_MHz": 124, "highest_NQR_line_MHz": 19.8}, "In2": {"Vzz_1e21_V_per_m2": -7.09, "asymmetry": 0.28, "isotope": "115In", "quadrupole_coupling_size_MHz": 132, "highest_NQR_line_MHz": 21.9}, "Br1": {"Vzz_1e21_V_per_m2": -5.18, "asymmetry": 0.64, "Vzz_axis": "at 14° to its shortest bond (to K)", "isotope": "79Br", "quadrupole_coupling_size_MHz": 38.7, "highest_NQR_line_MHz": 20.6}, "Br2": {"Vzz_1e21_V_per_m2": 7.72, "asymmetry": 0.14, "Vzz_axis": "towards a neighbouring In", "isotope": "79Br", "quadrupole_coupling_size_MHz": 57.6, "highest_NQR_line_MHz": 28.9}, "Br3": {"Vzz_1e21_V_per_m2": 2.9, "asymmetry": 0.53, "Vzz_axis": "along b", "isotope": "79Br", "quadrupole_coupling_size_MHz": 21.7, "highest_NQR_line_MHz": 11.3}}}, "ground_state": {"method": "r²SCAN+rVV10", "program": "dft", "energy_above_hull_meV_per_atom": 54, "magnetic_order": "none"}, "notes_on_the_results": {"notes": ["By Löwdin's projections, Br1's p orbital along the axis of Vzz holds 1.88 electrons, and the two across it 1.84 each on average; Br2's p orbital along the axis of Vzz holds 1.74 electrons, and the two across it 1.86 each on average; Br3's p orbital along the axis of Vzz holds 1.77 electrons, and the two across it 1.84 each on average. These counts move charge from anions to cations, so they compare only between sites with like neighbours, and to about 0.03 electron. In our tests an imbalance of under 0.2 electron followed the gradient poorly.", "The remaining notes are on the crystal's structure and ground state.", "The crystal's relaxation moved far from the starting structure."]}, "run_times": {"this_property": ["r²SCAN+rVV10 single point with electric field gradients (12 atoms, 120 k-points): 8 s on 16 vCPUs (Intel Xeon).", "r²SCAN+rVV10 single point (12 atoms, 120 k-points): 14 s on 16 vCPUs (Intel Xeon).", "Together these used 5.9 vCPU-minutes."]}}